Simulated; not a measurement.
{"formula": "Bi4In9Ga3S24", "space_group": "Pm", "property": "effective masses", "method": {"name": "r²SCAN+rVV10 without spin–orbit coupling or phonons, as the bare bands' conductivity masses, averaged over each edge's carriers at 300 K", "program": "The DFT code and BoltzTraP2 26.3.1", "known_error": "Without spin–orbit coupling, masses in compounds of Tl, Pb, Bi, Po or At can be far off, and in our tests on two lead chalcogenides were about four times the measured ones or more."}, "notes": ["The layers lie in the ab plane.", "By the lengths of its bonds it only just counts as layered, so the mass within its layers needn't be that of separate sheets.", "A carrier's mass is the harmonic mean over directions.", "The distance to the next band is the least at one k-point, among the states within 0.1 eV of the edge.", "Spin–orbit coupling on its heavy atoms can change the masses markedly.", "The calculated cell is nearly 2 copies of a smaller one. That folds the bands, so the next band can be the same one, brought from another wavevector.", "The remaining notes are on the crystal's structure and ground state.", "Without spin–orbit coupling, the gap in r²SCAN+rVV10 of a compound of Pb, Bi or Po can be far wider than the real one, as it is in PbTe and Bi₂Te₃.", "With spin–orbit coupling a gap in r²SCAN+rVV10 is usually too narrow, so it needn't be nearer the real one than the gap without."], "caution": "The crystal's structure or ground state is in some doubt; see the notes after the results.", "structure": {"cell": {"a": 12.345, "b": 3.821, "c": 20.075, "beta": 96.37}, "sites": [["Bi", "1a", 0, 0, 0], ["Bi", "1a", 0.5055, 0, 0.4981], ["Bi", "1b", 0.19, 0.5, 0.4059], ["Bi", "1b", 0.6837, 0.5, 0.9066], ["In", "1a", 0.1959, 0, 0.5736], ["In", "1a", 0.2139, 0, 0.1772], ["In", "1a", 0.2768, 0, 0.7919], ["In", "1a", 0.6892, 0, 0.074], ["In", "1a", 0.7188, 0, 0.6741], ["In", "1b", 0.4852, 0.5, 0.7256], ["In", "1b", 0.5025, 0.5, 0.3315], ["In", "1b", 0.9775, 0.5, 0.2276], ["In", "1b", 0.9936, 0.5, 0.8331], ["Ga", "1a", 0.7731, 0, 0.2853], ["Ga", "1b", 0.4179, 0.5, 0.1193], ["Ga", "1b", 0.9257, 0.5, 0.6195], ["S", "1a", 0.0764, 0, 0.459], ["S", "1a", 0.0806, 0, 0.7744], ["S", "1a", 0.1045, 0, 0.28], ["S", "1a", 0.3338, 0, 0.0719], ["S", "1a", 0.3509, 0, 0.6789], ["S", "1a", 0.3803, 0, 0.381], ["S", "1a", 0.5708, 0, 0.9598], ["S", "1a", 0.5903, 0, 0.2731], ["S", "1a", 0.6117, 0, 0.7779], ["S", "1a", 0.843, 0, 0.5712], ["S", "1a", 0.8417, 0, 0.1814], ["S", "1a", 0.8733, 0, 0.8833], ["S", "1b", 0.0864, 0.5, 0.1245], ["S", "1b", 0.1087, 0.5, 0.633], ["S", "1b", 0.1142, 0.5, 0.9469], ["S", "1b", 0.3159, 0.5, 0.522], ["S", "1b", 0.3494, 0.5, 0.2231], ["S", "1b", 0.3825, 0.5, 0.8399], ["S", "1b", 0.5923, 0.5, 0.6216], ["S", "1b", 0.6007, 0.5, 0.1318], ["S", "1b", 0.6205, 0.5, 0.4459], ["S", "1b", 0.8105, 0.5, 0.0232], ["S", "1b", 0.8514, 0.5, 0.7216], ["S", "1b", 0.8573, 0.5, 0.3325]], "relaxed_in": "r²SCAN+rVV10", "starting_structure": "a calculated one from the Materials Project"}, "values": {"electron_mass_mₑ": 0.48, "electron_masses_by_direction_mₑ": {"along b": 0.28, "normal to the bc plane": 0.67, "along c": 0.82}, "electron_mass_within_layers_mₑ": 0.4, "electron_density_of_states_mass_mₑ": 0.72, "effective_density_of_conduction_states_at_300_K_per_cm3": 1.5e+19, "distance_to_the_next_conduction_band_eV": 0.03, "hole_mass_mₑ": 2.3, "hole_masses_by_direction_mₑ": {"along [10−1]": 1.5, "along b": 1.8, "at 27° from [101]": 11}, "hole_mass_within_layers_mₑ": 2.4, "hole_density_of_states_mass_mₑ": 5.0, "effective_density_of_valence_states_at_300_K_per_cm3": 2.8e+20, "distance_to_the_next_valence_band_eV": 0.02}, "ground_state": {"method": "r²SCAN+rVV10", "program": "dft", "energy_above_hull_meV_per_atom": 2, "magnetic_order": "none"}, "notes_on_the_results": {"notes": ["The remaining notes are on the crystal's structure and ground state.", "The ground state's band edges weren't searched for again with spin–orbit coupling, so its gap with that may be too wide."]}, "run_times": {"this_property": ["r²SCAN+rVV10 single point with band energies, 7 runs (40 atoms, 10 k-points): from 14 s (bands at 2 k-points) to 5.7 min (bands at 320 k-points) on 16 vCPUs (AMD EPYC), summing to 22 min.", "BoltzTraP2, band interpolation and Boltzmann transport (40 atoms, 20 bands, 678 irreducible k-points): 21 s on 4 vCPUs (AMD EPYC).", "Together these used 5.8 vCPU-hours."]}}